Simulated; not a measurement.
{"formula": "Mg2RhGa3", "space_group": "C2/c", "property": "optical response and colour of a metal", "method": {"name": "r²SCAN", "program": "dft", "known_error": "In our tests on 21 metals, its reflectance near 633 nm missed the measured one by 4 percentage points in the median, but by 19 to 28 in copper, TiN and AuAl₂, and in an earlier test by 38 in VN."}, "notes": ["The spectrum is that of independent particles, without local fields or spin–orbit coupling. The free electrons' damping isn't calculated, but taken as 0.1 eV. The transitions between bands are smeared by 0.1 eV, and their lifetimes, which would smooth peaks and dips, are left out.", "A reflectance is a flat surface's at normal incidence, and the colour is that of its mirror reflection in daylight. They and ε are means over polarisations. The film is free-standing and has that mean ε, and the sunlight is AM1.5G. The sphere is far smaller than the wavelength, and a value for a range is a mean over photon energy.", "The lowest plasmon is taken as the first energy at which ε₁ rises through zero with an ε₂ under 2, or under 5 if that zero is sharp. The strongest peak of energy loss can lie far higher. Over 8 eV ε₁ often grazes zero, so the plasmon can be many eV wide, and another zero could have counted. Its energy hasn't been tested against measurement."], "values": {"unscreened_plasma_energy_of_free_electrons_eV": 3.89, "least_unscreened_plasma_energy_over_polarisations_eV": 3.57, "polarisation_of_plasmon_and_onset": "in the direction in which the crystal conducts best", "lowest_plasmon_eV": 14.34, "interband_onset_eV": null, "reflectance_percent": {"450 nm": 60, "550 nm": 58, "633 nm": 59, "650 nm": 59}, "permittivity_at_633_nm": {"ε1": 2.7, "ε2": 30}, "interband_ε2": {"0.5 eV": 53, "0.75 eV": 31, "1 eV": 28, "1.25 eV": 34, "1.5 eV": 32, "2 eV": 29, "3 eV": 19, "5 eV": 8.2}, "colour_CIELAB": {"L*": 81, "a*": 1, "b*": -1, "C*": 1}, "sunlight_absorbed_by_an_opaque_piece_percent": 40, "daylight_through_a_10_nm_film_percent": 15, "width_of_hyperbolic_range_eV": 0.0, "absorption_of_a_small_sphere_in_water_um2_per_um3": {"400 to 700 nm": 11, "700 to 1350 nm": 3.7}, "mean_interband_ε2_from_800_to_2500_nm": 33}, "structure": {"cell": {"a": 7.016, "b": 6.504, "c": 9.39, "beta": 110.6}, "sites": [["Mg", "8f", 0.122, 0.1708, 0.0702], ["Rh", "4e", 0, 0.8511, 0.25], ["Ga", "4e", 0, 0.4751, 0.25], ["Ga", "8f", 0.2526, 0.3473, 0.6229]], "relaxed_in": "r²SCAN", "starting_structure": "a calculated one from the Alexandria database"}, "ground_state": {"method": "r²SCAN", "program": "dft", "energy_above_hull_meV_per_atom": 93, "magnetic_order": "none"}, "notes_on_the_results": {"notes": ["The free electrons' plasma energy is 3.89 eV (4.4 nearly perpendicular to the ab plane, 3.7 at 8° from a and 3.6 along b). The plasmon is given for light polarised in the direction in which the crystal conducts best. That polarisation's ε₁ first rises through zero at 1.06 eV, but with an ε₂ of 37 that is too damped to count as a plasmon. The lowest zero that is sharp, or has little loss, is the plasmon at 14.34 eV.", "For light polarised in the direction in which the crystal conducts best, the ε₂ of the transitions between bands is already over 1 at 0.3 eV, the lowest energy that is looked at, so no onset is given. A clear window, in which it stays under 1 just above the plasmon, is looked for only where the plasmon lies under 5 eV.", "At 633 nm, by axis, ε is −3.5 + 21i at 7° from c, 4.5 + 37i nearly perpendicular to the bc plane and 7.0 + 31i along b. Depending on the polarisation, the reflectance runs from 56 to 62%, a contrast of 6 points.", "The absorption of a small sphere of it in water has no strong, clear peak between 0.5 and 5 eV, but rises to 58 μm² per μm³ by 5 eV. The sphere's plasmon needs ε₁ near −3.5 and a small ε₂.", "From 1.14 eV to 2.46 eV, ε₁ is negative for one polarisation and positive for another, and that is the widest of several such stretches. But to count as hyperbolic it has to be larger in size than ε₂ in both, and no such range is 0.05 eV wide. Within that stretch it comes nearest at 1.84 eV, where ε is −5.7 + 23i at 10° from c and 7.7 + 32i along b.", "The remaining notes are on the crystal's structure and ground state.", "Another structure of this formula, one from Alexandria in space group P6_3/mmc, lies 85 meV per atom below the crystal."]}, "run_times": {"this_property": ["r²SCAN single point with independent-particle optics (12 atoms, 320 k-points, 80-point k-mesh for the optics, 147 bands, k·p interpolation between the k-points): 43 s on 16 vCPUs (Intel Xeon)."]}}